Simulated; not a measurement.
{"formula": "In8As7P", "space_group": "F-43m", "property": "core-level shift in X-ray photoemission", "of": {"line": "As 3d", "reference": "arsenic, in space group 166"}, "method": {"name": "r²SCAN without spin–orbit coupling, with a core electron taken out of one atom in a supercell of 64 atoms, and the valence electrons relaxed (ΔSCF). Our own script subtracts the reference crystal's result", "program": "VASP 6.6.1, with our DFT code and pydefect 0.10.1 for a charged supercell's images", "known_error": "In our tests on 31 lines of mostly covalent crystals with a gap and no oxygen or halogen, it missed the measured shifts by 0.3 eV on average, usually too high, and by about 0.9 in diamond, AlN and ZnS, while in ionic oxides most shifts were about 1 eV too high."}, "notes": ["The hole leaves the supercell charged. The screening part includes a correction of +0.13 eV for its periodic images, with the electrons' permittivity of 12.8 that our DFT code gives in r²SCAN.", "Counted from the valence band's top, as the known error's measurements of such crystals are too, a shift tells as much of that top as of the atom's charge. Counted from the Fermi level, as most spectra are, the line would lie higher by up to that top's real distance from the conduction band. The top is r²SCAN's, whose error differs between kinds of state, so a small shift between two crystals with unlike tops may be the functional's.", "The sites of As are numbered as the structure lists them, and a value without a site is the mean over its atoms.", "A positive shift is a higher binding energy than the reference's. The initial-state part is from the level's depth in the ground state, and the screening part is positive where the hole is screened less well than in the reference. Satellites, vibrations and surfaces are left out.", "The level's depth is from the crystal's own cell, and the screening part from two runs of the supercell with the same settings, with the hole and without. There the hole's atom is a species of its own, and the others may have softer PAW files.", "The reference was calculated at its measured structure."], "caution": "Some of these results are doubtful; see the notes after them.", "values": {"binding_energy_from_the_valence_band_top_eV": 40.14, "binding_energy_shift_eV": -1.56, "initial_state_part_eV": -1.73, "screening_part_eV": 0.18, "binding_energy_from_the_valence_band_top_by_site_eV": {"As1": 40.11, "As2": 40.15}, "binding_energy_shift_by_site_eV": {"As1": -1.59, "As2": -1.55}, "initial_state_part_by_site_eV": {"As1": -1.76, "As2": -1.73}, "screening_part_by_site_eV": {"As1": 0.18, "As2": 0.18}, "counted_from": "the valence band's top", "reference_counted_from": "the Fermi level"}, "structure": {"cell": {"a": 12.114}, "sites": [["In", "16e", 0.1251, 0.1251, 0.1251], ["In", "16e", 0.6228, 0.6228, 0.6228], ["As", "4a", 0, 0, 0], ["As", "24g", 0.5004, 0.25, 0.25], ["P", "4b", 0.5, 0.5, 0.5]], "relaxed_in": "r²SCAN+rVV10", "starting_structure": "an ordered model of a disordered alloy, made by putting other elements into a structure from the Materials Project or the Crystallography Open Database and relaxing it with the learned potential PET-OMat"}, "ground_state": {"method": "r²SCAN+rVV10", "program": "our DFT code", "energy_above_hull_meV_per_atom": 2, "magnetic_order": "none"}, "notes_on_the_results": {"notes": ["In the supercell of the reference, arsenic, the hole raises the Fermi level by 0.2 eV, so these energies may all be too low by up to that much.", "The remaining notes are on the crystal's structure and ground state.", "In r²SCAN+rVV10, a gap as narrow as this crystal's is often half the real one, or less."]}, "run_times": {"this_property": ["Our DFT code, r²SCAN DFPT permittivity and Born charges with their ground state (16 atoms, 4×4×4 k-mesh, 7×7×7 k-mesh for the density and further k-points of its own for the field's response): 78 s on 16 vCPUs (AMD EPYC).", "pydefect, image-charge correction: 2 s on 4 vCPUs (Intel Xeon).", "Its runs, timed or not, include those on its reference."]}}